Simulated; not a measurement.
{"formula": "AgSO3", "space_group": "P2_1/c", "property": "electric field gradients and quadrupole couplings", "method": {"name": "r²SCAN", "program": "dft", "known_error": "In our tests on 74 crystals, 83 quadrupole couplings of various elements lay typically 10% from the measured ones, and within 25% four times in five, though small ones can be far off."}, "notes": ["The gradients are for atoms at rest. Vzz is the tensor's principal value of largest size. A coupling is the size of eQVzz/h, for the isotope's tabulated quadrupole moment Q (Stone, IAEA, INDC(NDS)-0833, 2021). A site's number counts its element's sites in the structure's order.", "The remaining notes are on the crystal's structure and ground state.", "r²SCAN puts Cu's and Ag's filled d levels too high, so such a compound's gap is typically 0.8 to 1.5 eV too narrow, and can close."], "structure": {"cell": {"a": 5.707, "b": 6.04, "c": 10.19, "beta": 119.96}, "sites": [["Ag", "4e", 0.1984, 0.1162, 0.2559], ["S", "4e", 0.1527, 0.6215, 0.0663], ["O", "4e", 0.0068, 0.7798, 0.1092], ["O", "4e", 0.2373, 0.7116, 0.9638], ["O", "4e", 0.3629, 0.4958, 0.1937]], "relaxed_in": "r²SCAN", "starting_structure": "a calculated one from the Alexandria database"}, "values": {"sites": {"Ag": {"Vzz_1e21_V_per_m2": -4.89, "asymmetry": 0.65}, "S": {"Vzz_1e21_V_per_m2": 0.82, "asymmetry": 0.44, "isotope": "33S", "quadrupole_coupling_size_MHz": 1.37, "highest_NQR_line_MHz": 0.709}, "O1": {"Vzz_1e21_V_per_m2": 12.4, "asymmetry": 0.38, "Vzz_axis": "towards a neighbouring S", "isotope": "17O", "quadrupole_coupling_size_MHz": 7.65, "highest_NQR_line_MHz": 2.23}, "O2": {"Vzz_1e21_V_per_m2": 11.7, "asymmetry": 0.28, "Vzz_axis": "towards a neighbouring S", "isotope": "17O", "quadrupole_coupling_size_MHz": 7.24, "highest_NQR_line_MHz": 2.14}, "O3": {"Vzz_1e21_V_per_m2": 12.1, "asymmetry": 0.5, "Vzz_axis": "towards a neighbouring S", "isotope": "17O", "quadrupole_coupling_size_MHz": 7.5, "highest_NQR_line_MHz": 2.15}}}, "ground_state": {"method": "r²SCAN", "program": "dft", "energy_above_hull_meV_per_atom": 62, "magnetic_order": "none"}, "notes_on_the_results": {"notes": ["By Löwdin's projections, O1's p orbital along the axis of Vzz holds 1.45 electrons, and the two across it 1.77 each on average; O2's p orbital along the axis of Vzz holds 1.45 electrons, and the two across it 1.75 each on average; O3's p orbital along the axis of Vzz holds 1.45 electrons, and the two across it 1.76 each on average. These counts move charge from anions to cations, so they compare only between sites with like neighbours, and to about 0.03 electron. In our tests such counts followed large changes of a gradient, but not always those of about 10%."]}, "run_times": {"this_property": ["r²SCAN single point with electric field gradients (20 atoms, 126 k-points): 8 s on 16 vCPUs (AMD EPYC).", "r²SCAN single point (20 atoms, 126 k-points): 12 s on 16 vCPUs (AMD EPYC).", "Together these used 5.3 vCPU-minutes."]}}